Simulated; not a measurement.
{"fragment": "N", "formula": "N", "face": "NiAl(100)", "about": "Part of a network of reactions for the thermal atomic layer deposition of NiAl on itself. The slab was cut from the crystal at rev-vdW-DF2's lattice (a = 2.881 Å), and is 8.6 Å thick, with its lowest 57% of atoms held and Al outermost. In rev-vdW-DF2 its surface energy is 26% above that of the lowest face that was tried, (110), at chemical potentials midway between those of the film's equilibria with its two neighbouring solids. In rev-vdW-DF2's tests of this slab with Cl, CO and an adatom, a finer k-mesh than the energies' moved an energy of adsorption by up to 0.02 eV (1.4%), a wider cell (where the site was the same) by 0.007 eV (0.4%), and more held layers by 0.03 eV (1.9%), where the percentages are of those energies' mean size.", "method": "Plane-wave PAW DFT. rev-vdW-DF2 made the structures and vibrations, from starts that learned potentials proposed, and r²SCAN+rVV10, optB88-vdW and RPBE are single points on those structures. optB88-vdW is close kin to rev-vdW-DF2, so their agreement shows little, and RPBE has no dispersion, so it binds large fragments too weakly. A star marks what is adsorbed. Each fragment is alone in its cell on a clean face, where a film that grows is crowded and rough. Energies are electronic, with no zero-point energy unless they say so. The slab is Al48Ni36, with its lowest 48 atoms held, in a cell of 1.00 nm² by 22.5 Å, with a dipole correction. Its k-mesh is 2×2 shifted for structures and 3×3 shifted for energies, which are extrapolated from a Gaussian smearing of 0.2 eV. Each energy had a search for lower electronic states. rev-vdW-DF2's also tested for a magnet, and the other methods have spin only where it found one. Free molecules and solids were relaxed in rev-vdW-DF2 too, in cells and meshes of their own, and each method has one cutoff for them and the slab. Atoms count as bonded within 1.22 times the sum of their covalent radii plus 0.1 Å, and hollows of different stacking aren't told apart. Wavenumbers are with the slab held still, so by the reduced mass the stretch of a bond to one of its atoms is too low, by up to about half where that atom is much the lighter.", "search": "The learned potential PET-MAD relaxed 32 starts, which were made by docking it at random sites. Another learned potential relaxed 48 more starts. DFT relaxed 1 of the proposed structures.", "known_errors": ["Against 9 binding energies of H, O and small molecules on Ru, Rh and Ir, derived from measurements, the mean absolute error was 0.33 eV (29% of the mean size) in rev-vdW-DF2, 0.49 (43%) in r²SCAN+rVV10, 0.33 (29%) in optB88-vdW and 0.29 (25%) in RPBE. In rev-vdW-DF2, all of them were too strong. RPBE's error is mostly that of NH₃ and two alkanes, which it binds too weakly or not at all. In rev-vdW-DF2, 7 differences between them of over 0.2 eV (0.61 on average) were 25% off, and 100% had the right sign. So rev-vdW-DF2 missed our pass mark (0.2 eV and 25%, with differences under 50% off and 85% right in sign). Trends between faces are barely tested. No measured case had a halogen, a precursor or a large ligand, or was on Mo or a compound.", "A random 75 early fragments were searched again, about three times as hard and from another seed. In rev-vdW-DF2 that found a state over 0.1 eV lower (3% of a mean formation energy) in 6 of them, by at most 0.8 eV. The larger ones among them had had about 50 to 65 starts on PET-MAD, where later ones have 112."], "formation_energy_eV": {"reaction": "NH3(g) → N* + 1.5 H2(g)", "rev-vdW-DF2": -0.67, "r²SCAN+rVV10": -0.67, "optB88-vdW": -0.8, "RPBE": -0.23, "range": "0.57 eV, 96% of their mean size (0.13 eV without RPBE)", "signs": "agree"}, "in_rev-vdW-DF2": {"bonded": "N to 4 Al and 1 Ni", "bonds_to_the_slab_Å": {"N1–Al(s)": [2.01, 2.01, 2.01, 2.01], "N1–Ni(s)": [2.19]}, "bader_charge_e": -2.29, "work_function_eV": {"clean": 4.22, "with_it": 4.13}, "d_band_centre_of_the_bonded_atoms_when_clean_eV": -1.98, "largest_move_of_a_slab_atom_Å": 0.32, "wavenumbers_cm-1": "375 406 411", "structure_Å": "N1 0.00 0.00 0.50; Ni(s) 0.00 0.00 -1.69; Al(s) -0.38 1.89 -0.06; Al(s) 1.89 0.37 -0.06; Al(s) -1.89 -0.37 -0.06; Al(s) 0.38 -1.89 -0.06"}, "run_times": ["a search for a fragment's poses with the learned potential PET-MAD (85 atoms): 99 s on 16 vCPUs (AMD EPYC).", "relaxations with a learned potential, and not DFT (85 atoms): 6 s on one shared H100.", "rev-vdW-DF2 relaxation of a slab, 2 runs (84 to 85 atoms): 45 to 53 s each on 16 vCPUs (AMD EPYC, Intel Xeon).", "rev-vdW-DF2 single point on a slab, with a search for lower electronic states, 3 runs (84 to 85 atoms): 33 to 254 s each on 16 vCPUs (AMD EPYC, Intel Xeon).", "r²SCAN+rVV10 single point on a slab, with a search for lower electronic states, 2 runs (84 to 85 atoms): 106 to 131 s each on 16 vCPUs (AMD EPYC).", "optB88-vdW single point on a slab, with a search for lower electronic states, 2 runs (84 to 85 atoms): 44 to 53 s each on 16 vCPUs (AMD EPYC, Intel Xeon).", "RPBE single point on a slab, with a search for lower electronic states, 2 runs (84 to 85 atoms): 25 to 32 s each on 16 vCPUs (AMD EPYC).", "rev-vdW-DF2 force constants of an adsorbate by finite differences in the DFT code (85 atoms): 87 s on 16 vCPUs (AMD EPYC)."]}